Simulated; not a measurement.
{"formula": "BiSnIrO6", "space_group": "P-31c", "property": "magnetocrystalline anisotropy and orbital moments", "method": {"name": "r²SCAN with spin–orbit coupling, by second variation with a local stand-in for r²SCAN's exchange–correlation kernel in the spins' response", "program": "dft", "known_error": "On 20 ferromagnetic metals in our tests, given their measured structures and orders, it had the measured easy direction for 15 and the anisotropy constant within a factor of two for 10, but another order can reverse its sign."}, "notes": ["These values belong to the calculated collinear order, which may well not be the real one, and another order would have others.", "The finest k-mesh has 1,568 points, with 136 empty bands and a smearing of 0.1 eV.", "The remaining notes are on the crystal's structure and ground state.", "Without a U, r²SCAN can turn an insulating oxide or halide with moments into a metal.", "The magnetic orders were compared without spin–orbit coupling, which is strong on Ir, and can change which is lowest.", "r²SCAN can give a metal moments that are too large, or that the real one lacks, and can choose the wrong order."], "structure": {"cell": {"a": 5.34, "c": 9.727}, "sites": [["Bi", "2b", 0, 0, 0], ["Sn", "2c", "1/3", "2/3", 0.25], ["Ir", "2d", "2/3", "1/3", 0.25], ["O", "12i", 0.0148, 0.3715, 0.6389]], "relaxed_in": "r²SCAN", "starting_structure": "a calculated one from the Alexandria database"}, "values": {"anisotropy_constant_MJ_per_m3": null}, "ground_state": {"method": "r²SCAN", "program": "dft", "energy_above_hull_meV_per_atom": 72, "magnetic_order": "ferromagnetic"}, "notes_on_the_results": {"notes": ["None of the figures below is given as a value, since it is an oxide or a halide that comes out as a metal, which is often false and then spoils the anisotropy.", "Spin–orbit coupling is added to the collinear state by second variation. In r²SCAN the spin moments within atomic spheres are Ir 0.79, O 0.13 μB. The net spin moment gives μ₀M = 0.19 T.", "The easiest direction comes out as [0 0.09 1]. Spins along [210] cost 3.55 meV per magnetic atom more, and along [0 1 −0.03], the hardest, 3.64. The barrier between the first two is K = 4.73 MJ/m³, to within about 0.53 from the k-points and their smearing. The order has less symmetry than the crystal, and these directions are for one of its domains.", "Orbital moments within atomic spheres, in second variation, with the spins along [0 0.09 1] and then along [210], and positive where parallel to the atom's spin: Ir 0.138 and 0.238; O 0.009 and 0.012 μB."]}, "run_times": {"this_property": ["r²SCAN single point with force-theorem magnetic anisotropy, 2 runs (18 atoms, 196 k-points, spin-polarised): 3.3 min and 5.8 min (1,568-point k-mesh for the non-self-consistent bands) on 16 vCPUs (AMD EPYC).", "pymatgen, Ewald sums of magnetic dipoles: 1 s on 4 vCPUs (Intel Xeon).", "Together these used 2.4 vCPU-hours."]}}